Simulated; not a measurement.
{"formula": "La12Ni6Au", "space_group": "Im-3", "property": "optical response and colour of a metal", "method": {"name": "r²SCAN", "program": "dft", "known_error": "In our tests on 21 metals, its reflectance near 633 nm missed the measured one by 4 percentage points in the median, but by 19 to 28 in copper, TiN and AuAl₂, and in an earlier test by 38 in VN."}, "notes": ["The spectrum is that of independent particles, without local fields or spin–orbit coupling. The free electrons' damping isn't calculated, but taken as 0.1 eV. The transitions between bands are smeared by 0.1 eV, and their lifetimes, which would smooth peaks and dips, are left out.", "A reflectance is a flat surface's at normal incidence, and the colour is that of its mirror reflection in daylight. They and ε are means over polarisations. The film is free-standing and has that mean ε, and the sunlight is AM1.5G. The sphere is far smaller than the wavelength, and a value for a range is a mean over photon energy.", "r²SCAN misplaces the f levels of La, so the transitions from or to them are unreliable.", "The lowest plasmon is taken as the first energy at which ε₁ rises through zero with an ε₂ under 2, or under 5 if that zero is sharp. The strongest peak of energy loss can lie far higher. Over 8 eV ε₁ often grazes zero, so the plasmon can be many eV wide, and another zero could have counted. Its energy hasn't been tested against measurement."], "structure": {"cell": {"a": 10.099}, "sites": [["La", "24g", 0, 0.1823, 0.3067], ["Ni", "12e", 0.1278, 0, 0.5], ["Au", "2a", 0, 0, 0]], "relaxed_in": "r²SCAN", "starting_structure": "a calculated one from the Alexandria database"}, "values": {"unscreened_plasma_energy_of_free_electrons_eV": 2.08, "lowest_plasmon_eV": 10.58, "interband_onset_eV": null, "reflectance_percent": {"450 nm": 53, "550 nm": 57, "633 nm": 63, "650 nm": 64}, "permittivity_at_633_nm": {"ε1": -8.4, "ε2": 17}, "interband_ε2": {"0.5 eV": 103, "0.75 eV": 67, "1 eV": 55, "1.25 eV": 35, "1.5 eV": 29, "2 eV": 17, "3 eV": 12, "5 eV": 5.8}, "plasmonic_quality_−ε1/ε2_at_633_nm": 0.49, "colour_CIELAB": {"L*": 81, "a*": 1, "b*": 5, "C*": 5}, "sunlight_absorbed_by_an_opaque_piece_percent": 36, "daylight_through_a_10_nm_film_percent": 27, "absorption_of_a_small_sphere_in_water_um2_per_um3": {"400 to 700 nm": 19, "700 to 1350 nm": 4.2}, "mean_interband_ε2_from_800_to_2500_nm": 54}, "ground_state": {"method": "r²SCAN", "program": "dft", "energy_above_hull_meV_per_atom": 4, "magnetic_order": "none"}, "notes_on_the_results": {"notes": ["With the transitions between bands, the lowest plasmon lies at 10.58 eV, where the mean ε₁ rises through zero and ε₂, with the free electrons' part, is 0.88.", "The mean ε₂ of the transitions between bands is already over 1 at 0.3 eV, the lowest energy that is looked at, so no onset is given. A clear window, in which it stays under 1 just above the plasmon, is looked for only where the plasmon lies under 5 eV.", "The absorption of a small sphere of it in water has no strong, clear peak between 0.5 and 5 eV, but rises to 92 μm² per μm³ by 5 eV. The sphere's plasmon needs ε₁ near −3.5 and a small ε₂."]}, "run_times": {"this_property": ["r²SCAN single point with independent-particle optics (19 atoms, 5×5×5 k-mesh, 445 bands, k·p interpolation between the k-points): 3.4 min on 4 vCPUs (AMD EPYC)."]}}